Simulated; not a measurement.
{"formula": "Cu1.9In0.1O", "space_group": "Pn-3m", "property": "random alloy", "of": {"alloy": "(Cu1-xInx)2O", "x": 0.05}, "method": {"name": "r²SCAN on a special quasirandom cell of 60 atoms, at 0 K and without the entropy of mixing; the gap is HSE06's without spin–orbit coupling, from that cell's highest filled level to its lowest empty one", "program": "The DFT code, and icet 4.0 for the arrangement", "known_error": "In our tests on 80 compounds of Cu or Ag, HSE06 missed the measured gap by 0.35 eV on average, and was usually too narrow."}, "notes": ["The gap is that of one small arrangement, whose outermost levels may lie on a few atoms, so it can differ in a larger cell.", "In our tests two codes' mixing energies differed by up to 1.3 meV per atom, which here would be 0.04 eV in the interaction parameter.", "Neither end member was found to have moments, and the cell was calculated without spin.", "The cell holds only 2 In atoms, so it is a rough stand-in for a random alloy.", "The distances are means over each shared site's 2 nearest atoms in the structure that is given, and leave out any bond that the cell has formed since.", "The formation energy is relative to fcc Cu, tetragonal In and O₂ molecules.", "r²SCAN binds monovalent Cu in oxides too weakly against divalent Cu and the metal, by about 0.1 eV for each Cu atom in our test against measurement. So it makes Cu₂O unstable against CuO and Cu, though the real one is stable."], "caution": "Some of these results are doubtful; see the notes after them.", "structure": {"origin_choice": 2, "cell": {"a": 4.277}, "sites": [[{"Cu": 0.95, "In": 0.05}, "4b", 0, 0, 0], ["O", "2a", 0.25, 0.25, 0.25]], "relaxed_in": "r²SCAN", "starting_structure": "one between the relaxed Cu2O and In2O, both begun in the structure of Cu2O, which is a measured one from the Crystallography Open Database"}, "values": {"band_gap_eV": 1.37, "mixing_energy_meV_per_atom": 0.4, "interaction_parameter_eV_per_shared_site": 0.014, "formation_energy_eV_per_atom": -0.482, "density_g_per_cm3": 6.3, "volume_Å3_per_atom": 13.02, "volume_above_vegards_law_percent": -0.5, "mean_lengths_of_the_given_structures_bonds_Å": {"Cu–O": 1.85, "In–O": 2.45}}, "ground_state": {"method": "r²SCAN", "program": "dft", "energy_above_hull_meV_per_atom": 109}, "notes_on_the_results": {"notes": ["The cell didn't keep the structure that is given, since its atoms moved up to 1.3 Å from their sites, so its values are those of a distorted form.", "By a learned potential, In2O would distort in this structure and gain 384 meV per atom. Its energy and volume leave that out, while the alloy's cell was free to distort, so the mixing energy may be too low, and the departure from Vegard's law may be the distortion's.", "Among measured and predicted phases the hull is of CuO (C2/c), Cu and In2O3 (Ia-3), and lies 109 meV per atom below the end members in this structure, from which the mixing energy is taken.", "The structure is the supercell's average, in Cu2O's symmetry, and the atoms lie up to 1.30 Å from its sites. A learned potential took the relaxation's first steps, and DFT finished it."]}, "run_times": {"this_property": ["r²SCAN single point, 3 runs (6 atoms): from 3 s (432 k-points) to 4 s (108 k-points, spin-polarised) on 4 vCPUs (AMD EPYC), summing to 10 s.", "r²SCAN relaxation (6 atoms, 256 k-points, 5 steps): 7 s on 4 vCPUs (AMD EPYC).", "r²SCAN single point with band energies, 2 runs (6 atoms, 250 k-points): 6 s (bands at 2 k-points) and 8 s (bands at 78 k-points) on 4 vCPUs (AMD EPYC).", "The learned potential PET-MAD, first guess at the structure, which DFT may not use (6 atoms): 15 s on 4 vCPUs (AMD EPYC).", "r²SCAN single point, 10 runs: from 6 s (6 atoms, 5×5×5 k-mesh, spin-polarised) to 18 s (12 atoms, 128 k-points, spin-polarised, light settings) on 4 vCPUs (AMD EPYC), summing to 81 s.", "r²SCAN single point (60 atoms, 140 k-points): 3.4 min on 16 vCPUs (AMD EPYC).", "r²SCAN relaxation, 4 runs (6 atoms): from 6 s (108 k-points, 2 steps) to 14 s (500 k-points, spin-polarised, 4 steps) on 4 vCPUs (AMD EPYC), summing to 41 s.", "r²SCAN relaxation (60 atoms, 60 k-points, 5 steps): 4.1 min on 16 vCPUs (AMD EPYC).", "r²SCAN single point with band energies (6 atoms, 500 k-points, bands at 100 k-points): 10 s on 4 vCPUs (AMD EPYC).", "r²SCAN single point with band energies, 3 runs (60 atoms, 36 k-points): from 2.3 min (bands at 45 k-points) to 3.8 min (bands at 117 k-points) on 16 vCPUs (AMD EPYC), summing to 9.0 min.", "The learned potential PET-MAD, relaxations of the shaken end members, with the choice of their supercell (60 atoms): 3.3 min on 4 vCPUs (AMD EPYC).", "icet and the learned potential PET-MAD, search for a special quasirandom structure, and its relaxation to start DFT from (60 atoms): 1.8 min on 4 vCPUs (AMD EPYC).", "HSE06 single point with band energies (60 atoms, 8 k-points, bands at 3 k-points): 2.7 min on 32 vCPUs (AMD EPYC).", "Together these used 6.4 vCPU-hours.", "Its runs, timed or not, include those on its pure end members."]}}